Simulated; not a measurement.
{"formula": "Ca2InGa2", "space_group": "C2/m", "property": "optical response and colour of a metal", "method": {"name": "r²SCAN", "program": "dft", "known_error": "In our tests on 21 metals, its reflectance near 633 nm missed the measured one by 4 percentage points in the median, but by 19 to 28 in copper, TiN and AuAl₂, and in an earlier test by 38 in VN."}, "notes": ["The spectrum is that of independent particles, without local fields or spin–orbit coupling. The free electrons' damping isn't calculated, but taken as 0.1 eV. The transitions between bands are smeared by 0.1 eV, and their lifetimes, which would smooth peaks and dips, are left out.", "A reflectance is a flat surface's at normal incidence, and the colour is that of its mirror reflection in daylight. They and ε are means over polarisations. The film is free-standing and has that mean ε, and the sunlight is AM1.5G. The sphere is far smaller than the wavelength, and a value for a range is a mean over photon energy.", "The lowest plasmon is taken as the first energy at which ε₁ rises through zero with an ε₂ under 2, or under 5 if that zero is sharp. The strongest peak of energy loss can lie far higher. Over 8 eV ε₁ often grazes zero, so the plasmon can be many eV wide, and another zero could have counted. Its energy hasn't been tested against measurement."], "values": {"unscreened_plasma_energy_of_free_electrons_eV": 3.13, "least_unscreened_plasma_energy_over_polarisations_eV": 2.36, "polarisation_of_plasmon_and_onset": "in the direction in which the crystal conducts best", "lowest_plasmon_eV": 12.19, "interband_onset_eV": null, "reflectance_percent": {"450 nm": 57, "550 nm": 55, "633 nm": 56, "650 nm": 57}, "permittivity_at_633_nm": {"ε1": -0.35, "ε2": 22}, "interband_ε2": {"0.5 eV": 26, "0.75 eV": 20, "1 eV": 21, "1.25 eV": 28, "1.5 eV": 27, "2 eV": 21, "3 eV": 14, "5 eV": 5.0}, "plasmonic_quality_−ε1/ε2_at_633_nm": 0.02, "colour_CIELAB": {"L*": 79, "a*": 1, "b*": -2, "C*": 2}, "sunlight_absorbed_by_an_opaque_piece_percent": 44, "daylight_through_a_10_nm_film_percent": 21, "width_of_hyperbolic_range_eV": 0.0, "absorption_of_a_small_sphere_in_water_um2_per_um3": {"400 to 700 nm": 14, "700 to 1350 nm": 4.7}, "mean_interband_ε2_from_800_to_2500_nm": 24}, "structure": {"cell": {"a": 11.245, "b": 4.56, "c": 11.005, "beta": 117.96}, "sites": [["Ca", "4i", 0.0018, 0, 0.3221], ["Ca", "4i", 0.1852, 0, 0.1017], ["In", "4i", 0.2809, 0, 0.6529], ["Ga", "4i", 0.3708, 0, 0.4449], ["Ga", "4i", 0.4749, 0, 0.104]], "relaxed_in": "r²SCAN", "starting_structure": "a calculated one from the Alexandria database"}, "ground_state": {"method": "r²SCAN", "program": "dft", "energy_above_hull_meV_per_atom": 47, "magnetic_order": "none"}, "notes_on_the_results": {"notes": ["The free electrons' plasma energy is 3.13 eV (3.9 along b, 3.0 at 57° from c and 2.4 at 29° from a). The plasmon is given for light polarised in the direction in which the crystal conducts best. That polarisation's ε₁ first rises through zero at 0.86 eV, but with an ε₂ of 14 that is too damped to count as a plasmon. The lowest zero that is sharp, or has little loss, is the plasmon at 12.19 eV.", "Up to 8 eV, the mean ε₂ of the transitions between bands has a local peak of 31 at 1.4 eV. For light polarised in the direction in which the crystal conducts best, the ε₂ of the transitions between bands is already over 1 at 0.3 eV, the lowest energy that is looked at, so no onset is given. A clear window, in which it stays under 1 just above the plasmon, is looked for only where the plasmon lies under 5 eV.", "At 633 nm, by axis, ε is −8.4 + 20i at 4° from c, 1.3 + 27i nearly perpendicular to the bc plane and 6.0 + 19i along b. Depending on the polarisation, the reflectance runs from 48 to 63%, a contrast of 15 points.", "The absorption of a small sphere of it in water has no strong, clear peak between 0.5 and 5 eV, but rises to 107 μm² per μm³ by 5 eV. The sphere's plasmon needs ε₁ near −3.5 and a small ε₂.", "From 1.70 eV to 2.51 eV, ε₁ is negative for one polarisation and positive for another, and that is the widest of several such stretches. But to count as hyperbolic it has to be larger in size than ε₂ in both, and no such range is 0.05 eV wide. Within that stretch it comes nearest at 2.04 eV, where ε is −6.7 + 17i at 6° from c and 6.7 + 19i along b."]}, "run_times": {"this_property": ["r²SCAN single point with independent-particle optics (10 atoms, 288 k-points, 144-point k-mesh for the optics, 150 bands, k·p interpolation between the k-points): 46 s on 16 vCPUs (AMD EPYC)."]}}